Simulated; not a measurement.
{"reaction": "ZnMe(NEt2) → ZnHMe + EtN=CHMe", "what": "β-Hydride elimination from NEt2 in (diethylamido)(methyl)zinc, in the gas", "ligands": {"Me": "methyl", "NEt2": "diethylamido"}, "about": "Each species is calculated as one uncharged molecule in vacuum, in its lowest form found, whatever its form in a real solid, liquid or vapour. Molecules are chosen to fill series, and some have never been made.", "series": ["β-Hydride elimination from X in ZnMeX, in the gas", "β-Hydride elimination from NEt2 in Zn(NEt2)Z, in the gas"], "method": {"program": "The DFT code, in Gaussian basis sets, with all electrons and scalar relativity (X2C).", "structures": "Shapes, conformers and spins were searched with the learned potential OrbMol-v2. The lowest few of each spin were then relaxed in PBE0-D3(BJ), which also gave the harmonic vibrations. That used x2c-TZVPPall on C and H, and the energies' basis on other atoms.", "energies": "Single points on those structures, each with a search for lower electronic states, in x2c-TZVPPall (quadruple zeta from K on) with added diffuse functions, and with no counterpoise correction. Open shells are unrestricted, and so is a singlet where that lowers it. Each species has the spin that is lowest in ωB97M-V, which is the main method. ωB97M(2) is a double hybrid.", "CCSD(T)": "On restricted Hartree–Fock orbitals, in x2c-TZVPPall, plus MP2's change on going to x2c-QZVPPall with added diffuse functions. Hf to Hg instead have cc-pwCVTZ-PP and cc-pwCVQZ-PP, with core potentials. The valence is correlated, with any shells just under it, and the rest is frozen. It isn't extrapolated to a complete basis.", "thermal_terms": "An ideal gas at 1 bar, of rigid rotors with PBE0-D3(BJ)'s unscaled harmonic vibrations. The entropy of modes under about 100 cm⁻¹ is damped by Grimme's formula. Only one conformer counts, so entropies and free energies of floppy molecules are rough. All the methods share these terms, and the spin–orbit shift.", "charges_and_bond_orders": "Intrinsic charges and spin populations come from the DFT code's own form of intrinsic atomic orbitals, and bond orders are Wiberg–Mayer indices in similar orbitals.", "spin_orbit_coupling": "Only degenerate radicals' first-order lowering is counted, from their PBE0 orbitals, or for a free atom from the DFT code's built-in PBE atom."}, "check_against_measurements": "This kind of step is unchecked, as the check had no such case. On 16 measured enthalpies of reductive elimination (of H2, CH4, SiH4 or a halogen, mostly from groups 13 and 14), ωB97M-V is off by a mean of 11 kJ/mol (3.7%), and passes the marks that were set beforehand.", "check_of_the_search": "Of 139 random reactions that were searched again, with 2.5 times the effort and other random starts, 0 of 263 species and 2 of 32 saddles came out over 4 kJ/mol lower. The largest fall in a barrier was 41 kJ/mol (13%). The reaction enthalpies moved by a mean of 0.1 kJ/mol (0.04%). That leaves out 1 whose repeat hadn't ended.", "products_less_reactants": {"enthalpy_at_298_K_kJ_per_mol": {"ωB97M-V": 91.0, "PBE0-D3(BJ)": 101.5, "r²SCAN-D4": 98.5, "ωB97M(2)": 98.7, "CCSD(T)": 104.8}, "agreement": "The 5 values agree on its sign. They span 14 kJ/mol, or 15% of ωB97M-V's.", "its_parts_kJ_per_mol": {"ωB97M-V electronic energy": 108.8, "spin–orbit shift": 0.0, "PBE0-D3(BJ) zero-point energy": -18.1, "heating to 298 K": 0.3}, "PBE0-D3(BJ)_entropy_at_298_K_J_per_mol_K": 158, "ωB97M-V_Gibbs_energy_at_1_bar_kJ_per_mol": {"298 K": 44, "500 K": 9, "700 K": -26}, "D3(BJ)_dispersion's_part_of_PBE0's_value_kJ_per_mol": 12.4}, "barrier": {"path": "One step, in the reactant's spin, in which a hydrogen moves from the ligand's β carbon to the centre, through a four-membered ring. No other mechanism was searched, and one may be faster.", "search": "It's the lowest found in 24 tries with the learned potential OrbMol-v2, refined in PBE0-D3(BJ). Only the potential's own saddle, which lies close by, was followed downhill to both sides.", "check_against_measurements": "This reaction counts as unchecked, as the check had too few cases like it. A check on 9 measured activation energies (of β-hydride elimination from alkyls of B, Al and Ga, and of the decay of SiH4, Si2H6 and GeH4) missed its marks, as only 5 gave a saddle in PBE0. With ωB97M-V added for such saddles, 9 of the same cases give one, and ωB97M-V is off by a mean of 10 kJ/mol (6.3%), and most on Si2H6, whose saddle lies under its products. Its changes between like molecules are 83% off, and too few are clear for a verdict.", "from_the_separate_reactants_to_the_saddle_without_tunnelling": {"enthalpy_at_298_K_kJ_per_mol": {"ωB97M-V": 170.0, "PBE0-D3(BJ)": 166.6, "r²SCAN-D4": 155.8, "ωB97M(2)": 171.9, "CCSD(T)": 166.7}, "agreement": "The 5 values agree on its sign. They span 16 kJ/mol, or 9% of ωB97M-V's.", "its_parts_kJ_per_mol": {"ωB97M-V electronic energy": 186.6, "spin–orbit shift": 0.0, "PBE0-D3(BJ) zero-point energy": -15.8, "heating to 298 K": -0.8}, "PBE0-D3(BJ)_entropy_at_298_K_J_per_mol_K": 2, "ωB97M-V_Gibbs_energy_at_1_bar_kJ_per_mol": {"298 K": 170, "500 K": 169, "700 K": 168}, "D3(BJ)_dispersion's_part_of_PBE0's_value_kJ_per_mol": -0.4}, "saddle_in_PBE0-D3(BJ)": {"imaginary_wavenumber_cm⁻¹": 658, "breaking": [{"bond": "C–H", "length_Å": 1.62, "order": 0.42}, {"bond": "Zn–N", "length_Å": 2.066, "order": 0.15}], "forming": [{"bond": "Zn–H", "length_Å": 1.682, "order": 0.18}], "moving_hydrogen's_intrinsic_charge_e": -0.36, "centre's_intrinsic_charge_e": 1.3, "atoms_Å": "Zn 0.000 0.000 0.000; C -0.649 1.775 0.376; H -1.415 2.047 -0.352; H -1.106 1.793 1.367; H 0.149 2.515 0.346; C -2.643 -1.096 -2.221; C -1.212 -1.551 -2.039; N -0.907 -1.746 -0.631; C 0.343 -2.166 -0.387; C 0.620 -2.818 0.936; H -2.815 -0.149 -1.705; H -3.329 -1.832 -1.802; H -2.880 -0.958 -3.278; H -0.532 -0.811 -2.509; H -1.044 -2.486 -2.590; H 1.381 -0.931 -0.236; H 0.944 -2.557 -1.216; H 0.090 -2.311 1.744; H 1.686 -2.843 1.159; H 0.239 -3.842 0.892"}}, "rates": {"method": "Transition-state theory for this one path, with no tunnelling or recrossing. It's capped where the step or its reverse would outrun the collisions of hard spheres 5 Å across. It's the forward rate alone, in the high-pressure limit, so a small molecule at a reactor's pressure can be far slower, and a surface far faster. The rates aren't checked against measurements, and an error of 10 kJ/mol changes one 8-fold at 300 °C. The methods share their entropies, whose error can be tenfold too, and isn't in the spread.", "200 °C": {"log10_of_the_rate_per_s": {"ωB97M-V": -5.7, "PBE0-D3(BJ)": -5.3, "r²SCAN-D4": -4.1, "ωB97M(2)": -5.9, "CCSD(T)": -5.3}, "spread_across_methods_in_powers_of_ten": 1.8, "in_ωB97M-V": {"set_by": "the saddle", "ΔH_kJ_per_mol": 170, "log10_of_the_prefactor_of_exp(−ΔH/RT)_per_s": 13.1}}, "300 °C": {"log10_of_the_rate_per_s": {"ωB97M-V": -2.3, "PBE0-D3(BJ)": -2.0, "r²SCAN-D4": -1.0, "ωB97M(2)": -2.5, "CCSD(T)": -2.0}, "spread_across_methods_in_powers_of_ten": 1.5, "in_ωB97M-V": {"set_by": "the saddle", "ΔH_kJ_per_mol": 170, "log10_of_the_prefactor_of_exp(−ΔH/RT)_per_s": 13.2}}, "400 °C": {"log10_of_the_rate_per_s": {"ωB97M-V": 0.1, "PBE0-D3(BJ)": 0.4, "r²SCAN-D4": 1.2, "ωB97M(2)": 0.0, "CCSD(T)": 0.4}, "spread_across_methods_in_powers_of_ten": 1.3, "in_ωB97M-V": {"set_by": "the saddle", "ΔH_kJ_per_mol": 170, "log10_of_the_prefactor_of_exp(−ΔH/RT)_per_s": 13.3}}}, "species": [{"species": "ZnMe(NEt2)", "name": "(diethylamido)(methyl)zinc", "formula": "C5H13NZn", "spin": "singlet", "starts_relaxed": {"by the learned potential": 32, "by DFT, until clearly higher": 1}, "in_PBE0-D3(BJ)": {"bonds_to_the_centre": [{"ligand": "Me", "count": 1, "distances_Å": {"Zn–C": 1.912}, "bond_order": 0.63, "relaxed_force_constant_N_per_m": 241, "ligand's_intrinsic_charge_e": -0.54}, {"ligand": "NEt2", "count": 1, "distances_Å": {"Zn–N": 1.816}, "bond_order": 0.47, "relaxed_force_constant_N_per_m": 328, "ligand's_intrinsic_charge_e": -0.7}], "angles_degrees": {"C–Zn–N": [180]}, "centre's_charge_e": {"intrinsic": 1.25, "Bader": 0.92}, "dipole_moment_D": 0.09, "highest_filled_level_eV": -5.55, "orbital_gap_eV": 5.29, "zero_point_energy_kJ_per_mol": 454.8, "entropy_at_298_K_J_per_mol_K": 425, "strongest_harmonic_infrared_bands_[cm⁻¹,km/mol]": [[1229, 88], [1247, 87], [2941, 359], [3090, 58], [3124, 78]], "atoms_Å": "Zn 0.000 0.000 0.000; C -0.263 1.592 1.025; H -1.239 2.033 0.807; H -0.226 1.378 2.095; H 0.501 2.339 0.803; C -1.342 -0.618 -2.616; C -0.423 -1.756 -2.224; N 0.243 -1.512 -0.976; C 1.121 -2.576 -0.578; C 1.807 -2.292 0.741; H -0.783 0.316 -2.728; H -2.120 -0.467 -1.862; H -1.839 -0.819 -3.566; H 0.313 -1.915 -3.031; H -1.011 -2.688 -2.173; H 1.890 -2.753 -1.350; H 0.565 -3.526 -0.494; H 1.074 -2.164 1.543; H 2.413 -1.382 0.679; H 2.471 -3.109 1.028"}}, {"species": "ZnHMe", "name": "hydrido(methyl)zinc", "formula": "CH4Zn", "spin": "singlet", "starts_relaxed": {"by the learned potential": 24, "by DFT, until clearly higher": 3}, "in_PBE0-D3(BJ)": {"bonds_to_the_centre": [{"ligand": "H", "count": 1, "distances_Å": {"Zn–H": 1.526}, "bond_order": 0.55, "relaxed_force_constant_N_per_m": 220, "ligand's_intrinsic_charge_e": -0.51}, {"ligand": "Me", "count": 1, "distances_Å": {"Zn–C": 1.926}, "bond_order": 0.51, "relaxed_force_constant_N_per_m": 231, "ligand's_intrinsic_charge_e": -0.58}], "angles_degrees": {"C–Zn–H": [180]}, "centre's_charge_e": {"intrinsic": 1.1, "Bader": 0.77}, "dipole_moment_D": 0.49, "highest_filled_level_eV": -7.56, "orbital_gap_eV": 7.21, "zero_point_energy_kJ_per_mol": 108.8, "entropy_at_298_K_J_per_mol_K": 253, "strongest_harmonic_infrared_bands_[cm⁻¹,km/mol]": [[438, 75], [574, 15], [706, 131], [1940, 223], [3123, 22]], "atoms_Å": "Zn 0.000 0.000 0.000; H -0.489 -0.570 1.329; C 0.618 0.719 -1.676; H -0.087 0.501 -2.482; H 1.585 0.294 -1.955; H 0.734 1.804 -1.620"}}, {"species": "EtN=CHMe", "name": "N-ethylethanimine", "formula": "C4H9N", "smiles": "CC=NCC", "spin": "singlet"}], "run_times": ["search over shapes, conformers and spins, with the learned potential OrbMol-v2, 3 runs (6 to 20 atoms): 21 to 109 s each on 4 vCPUs (AMD EPYC, Intel Xeon).", "PBE0-D3(BJ) relaxations and vibrations, in the DFT code (20 atoms): 169 s on 8 vCPUs (AMD EPYC).", "single points in four functionals, with PBE0's charges and bond orders, in the DFT code, 2 runs (20 atoms): 104 to 109 s each on 8 vCPUs (AMD EPYC).", "PBE0-D3(BJ) relaxations and vibrations, in the DFT code, 2 runs (6 to 14 atoms): 23 to 71 s each on 4 vCPUs (AMD EPYC).", "single points in four functionals, with PBE0's charges and bond orders, in the DFT code, 2 runs (6 to 14 atoms): 38 to 47 s each on 4 vCPUs (AMD EPYC).", "CCSD(T) in a triple-zeta basis, and MP2 in a quadruple-zeta one, in the DFT code, 3 runs (14 to 20 atoms): 19 to 530 s each on 16 vCPUs (AMD EPYC).", "CCSD(T) in a triple-zeta basis, and MP2 in a quadruple-zeta one, in the DFT code (6 atoms): 12 s on 8 vCPUs (AMD EPYC).", "search for the saddle point, with the learned potential OrbMol-v2 (20 atoms): 352 s on 4 vCPUs (AMD EPYC).", "PBE0-D3(BJ) saddle search and vibrations, in the DFT code (20 atoms): 93 s on 8 vCPUs (AMD EPYC)."]}